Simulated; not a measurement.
{"formula": "SrNi2TeO6", "space_group": "R3", "property": "magnetic ordering temperature, exchange couplings and magnons", "method": {"name": "r²SCAN+U (U = 2.4 eV on Ni) fit to collinear orders' energies, with a classical Monte Carlo", "program": "The DFT code and UppASD 6.0.2", "known_error": "On oxides and fluorides with a U it was mostly too low, and came within a quarter of the measured ordering temperature for 7 of 9 in our first test but only 1 of 11 in a second, where it gave 0.1 to 2 times the measured one, and it was far too high for a ferromagnetic iodide."}, "notes": ["These values belong to the calculated collinear order, which may well not be the real one, and another order would have others.", "The couplings are from the energies of collinear orders, with the relaxed crystal held. 17 runs were made, in cells of up to 20 atoms. The k-meshes have 36 to 98 points.", "The model leaves out anisotropy, which can hold a collinear order against a small gain.", "The Curie–Weiss temperature is much rougher than an ordering temperature, and can have the wrong sign where couplings compete.", "A coupling's neighbours are the number of such pairs that an atom of its first site has, on average.", "With the same couplings, quantum spins S would have mean-field and Curie–Weiss temperatures (S + 1)/S times as large as these classical ones.", "With a U the couplings and magnons may still be too strong. Classical spins order too low, which can hide that in the temperature.", "An element's sites are numbered as they come in the structure.", "The values leave out spin–orbit coupling.", "The remaining notes are on the crystal's structure and ground state.", "In our tests on oxides of divalent Mn or Ni, the gap in r²SCAN with a U was mostly too narrow, by up to 1.8 eV.", "r²SCAN+U can choose the wrong magnetic order, or give one to a crystal that really has none."], "caution": "Some of these results are doubtful; see the notes after them.", "values": {"neel_temperature_K": null, "mean_field_temperature_K": null, "curie_weiss_temperature_K": -26, "model_keeps_the_order": false, "magnon_bandwidth_meV": null, "mean_spins_with_what_they_induce_μB": {"Ni1": 2.0, "Ni2": 2.0}, "chief_couplings": [{"pair": "Ni1–Ni2", "distance_Å": 3.18, "neighbours": 3, "spins": "33% opposed", "J_meV": 0.17}, {"pair": "Ni1–Ni2", "distance_Å": 5.91, "neighbours": 3, "spins": "33% opposed", "J_meV": -0.54}, {"pair": "Ni1–Ni2", "distance_Å": 6.31, "neighbours": 3, "spins": "opposed", "J_meV": -0.37}, {"pair": "Ni1–Ni1", "distance_Å": 5.45, "neighbours": 6, "spins": "67% opposed", "J_meV": -1.0}, {"pair": "Ni1–Ni1", "distance_Å": 5.52, "neighbours": 6, "spins": "67% opposed", "J_meV": -0.56}, {"pair": "Ni2–Ni2", "distance_Å": 5.52, "neighbours": 6, "spins": "67% opposed", "J_meV": 0.06}]}, "structure": {"cell": {"a": 5.451, "c": 13.595}, "sites": [["Sr", "3a", 0, 0, 0], ["Ni", "3a", 0, 0, 0.2462], ["Ni", "3a", 0, 0, 0.5446], ["Te", "3a", 0, 0, 0.749], ["O", "9b", 0.0182, 0.6286, 0.4918], ["O", "9b", 0.1165, 0.3644, 0.3212]], "relaxed_in": "r²SCAN+U (U = 2.4 eV on Ni)", "starting_structure": "a calculated one from the Open Quantum Materials Database"}, "ground_state": {"method": "r²SCAN+U", "program": "dft", "energy_above_hull_meV_per_atom": 107, "magnetic_order": "antiferromagnetic"}, "notes_on_the_results": {"notes": ["They are fitted to E = −Σ J e·e over pairs of unit vectors, so a positive J favours parallel spins. There are 8 couplings, out to 6.3 Å, which take in those of longer bonds. Of the couplings, 2 are too small to tell from none, and taken as none. The fit misses the energies by 0.10 meV per spin, where those energies span 4.6 meV per spin. So large a misfit could hide weak couplings that matter, so the results are rough.", "All of one atom's couplings add up to: Ni1 +3.85, Ni2 +0.61 meV. In such a sum each counts as positive where it favours this order. In the model, parallel spins lie 4.5 meV per spin above this order, with the structure held.", "Cooled in UppASD, the model ends in a spiral or canted state, 0.25 meV per spin below this order. That gain is 18.6% of the cooled state's energy. In that state the Ni1–Ni1 pairs at 5.52 Å that are opposed in this order have a mean cosine of −0.18, and the Ni1–Ni2 pairs at 5.91 Å that are parallel in this order have a mean cosine of −0.53.", "In a classical Monte Carlo (UppASD) the cooled state orders at 4.0 K, against 13 K in mean field. Since that state isn't the collinear order that was calculated, neither of its temperatures is given as a value.", "The remaining notes are on the crystal's structure and ground state.", "The crystal lies 107 meV per atom above another structure of this formula, one from our own calculations in space group C2/m."]}, "run_times": {"this_property": ["r²SCAN+U single point, 10 runs (20 atoms, spin-polarised): from 10 s to 21 s (both of those: 48 k-points) on 16 vCPUs (Intel Xeon), summing to 2.6 min.", "r²SCAN+U single point, 7 runs (spin-polarised): from 14 s (10 atoms, 98 k-points) to 33 s (20 atoms, 49 k-points) on 4 vCPUs (Intel Xeon), summing to 2.3 min.", "UppASD, classical Heisenberg Monte Carlo temperature scan with the model's ground state (4 spins and 36 couplings per cell, supercells of some thousands of spins): 33 s on 16 vCPUs (AMD EPYC).", "Together these used 59 vCPU-minutes."]}}